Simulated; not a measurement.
{"title": "On BaF₂(111), one Ba atom takes 2 NMe₂ in exchange for the surface's halide", "sort": "ligand exchange", "process": "A model of a step in thermal atomic layer etching. Materials and reagents are varied systematically, so this pair needn't be a known or workable etch.", "surface": "BaF₂(111). The reacting atom is one of the top Ba atoms, chosen for its low coordination. It starts with 7 F as neighbours, of which no F is terminal.", "notation": "Each energy is that of its equation's right side less the left, so it's negative where energy is released. What isn't in square brackets is a gas. NMe₂ is dimethylamide.", "series": [{"series": "On fluorides and fluorinated surfaces, a metal atom takes 2 NMe₂ in exchange for the surface's halide", "what_changes": "the surface", "here": "BaF₂(111)"}, {"series": "On the (111) face of a fluorite difluoride, a metal atom takes 2 NMe₂ in exchange for the surface's halide", "what_changes": "the compound", "here": "BaF₂"}, {"series": "On BaF₂(111), one Ba atom takes 2 of an anionic ligand in exchange for the surface's halide", "what_changes": "the ligand", "here": "NMe₂"}, {"series": "On BaF₂(111), one Ba atom takes one NMe₂ after another", "what_changes": "their number", "here": 2}, {"series": "On fluorides and fluorinated surfaces, a metal atom takes as many NMe₂ as its valence", "what_changes": "the surface", "here": "BaF₂(111)"}], "method": {"slab": "The slab was cut from the crystal, at r²SCAN+rVV10's lattice, as a stoichiometric and nonpolar one whose ending the learned potential PET-MAD chose. Both its sides were relaxed in r²SCAN+rVV10 before its lowest atoms were held. For this record DFT relaxed all but the 18 held atoms of the slab's 81 (Ba₂₇F₅₄), in a periodic cell of 13.07 by 13.07 Å at 60° (1.48 nm²) that is 27.5 Å high.", "dft": "Plane-wave PAW DFT in our DFT code, with a cutoff of 570 eV (around which the plane waves fade out), the Γ point alone, Gaussian smearing of 0.02 eV and a dipole correction. Each gas is one molecule in a box, at the same cutoff. Structures were converged on r²SCAN+rVV10's own forces, to 0.03 eV/Å unless a doubt says otherwise, by our optimiser, in which a learned potential only chooses the next point. Each energy is then a single point with a search for lower electronic states, magnetic ones included. The values in HSE06-D3(BJ), rev-vdW-DF2, RPBE and ωB97M-V are such single points on r²SCAN+rVV10's structures, and not those methods' own minima or saddles. RPBE has no dispersion term, so can put a state that dispersion binds, as it does a large adsorbed molecule, far too high.", "search": "Each changed surface was searched with the potential PET-MAD-S 1.6, learned from r²SCAN without spin, with D3(BJ) added, in 144 to 480 relaxations from random starts, short hot dynamics, ligands placed anew and hops of anions. Only forms in which every ligand is whole and bonded to the reacting atom, and no other metal atom has moved by over 1.6 Å, were counted. Those counts include a deeper search, from new starts and with more moves of anions, for the surface with 2 NMe₂ on its Ba atom and 2 F fewer and the surface without its Ba atom and 2 F. The vacancy was also searched without the limit on moves, which gained 0.1 eV at most. More starts were then made from these states' forms and their relatives' (with other ligands, or more or fewer, on this slab or a like one), and most were first relaxed and ranked with a second learned potential. Such a start led DFT to the given form of [the surface with 2 NMe₂ on its Ba atom and 2 F fewer]. This record's counts and times leave out that ranking, and the starts that weren't kept. Molecules' shapes and spins were searched with the learned potential OrbMol-v2. DFT relaxed the lowest one or few of each, and its own lowest is given. A lower form may exist.", "crystal": "The bulk crystal is BaF₂ in the space group Fm-3m, relaxed in r²SCAN+rVV10, with a 6×6×6 mesh of k-points."}, "known_errors": ["This sort missed our check against the temperatures at which chlorosilanes and TiCl₄ begin to etch fluoride powders, which tests only an order. Over 17 cases, the energy of an atom's whole removal from one flat face in r²SCAN+rVV10 put 28 of 38 like pairs (74%) in the measured order, where the mark was 75% and chance gives 50%. Those cases rest on seven slabs, and no other ligand or sort of surface was tested.", "A search with twice the effort and another seed led DFT to a form of one of the changed surfaces over 0.1 eV lower in 11 of 46 repeated cases (by up to 1.33 eV). Those repeats were made without any deeper search. On halides, slabs with 1.5 to 2.1 times the atoms changed 12 cases' energies by 0.076 eV on average (2.1% of their mean size), and by at most 0.22. VASP, on the same structures and where it found the same total moments, changed 26 cases' energies by 0.035 eV on average (1.3% of their mean size), and by at most 0.18. A finer k-mesh changed 24 cases' energies by 0.007 eV on average (0.2% of their mean size), and by at most 0.08.", "With two or more ligands on the atom, one search alone can miss a far lower form. ", "Molecules and crystals passed our check of the changes between like cases, against measured or tabulated enthalpies, which include the vibrations that these energies lack. r²SCAN+rVV10's mean errors, with their shares of the enthalpies' mean size, were 0.17 eV (5%) for 19 sublimations of halides, 0.10 eV (9%) for 13 gaseous dimers and adducts, 0.31 eV (33%) for 9 gas reactions that each exchange two to four F for Cl (half of it from InF₃ alone) and 0.33 eV (35%) for 4 reactions that form gaseous acetylacetonates. In the first two groups its values mostly lie above the enthalpies. On r²SCAN+rVV10's structures the four shares were 4, 8, 50 and 52% in HSE06-D3(BJ); 11, 10, 39 and 46% in rev-vdW-DF2; 43, 42, 41 and 53% in RPBE; 4, 5, 35 and 24% in ωB97M-V.", "Energies are electronic ones, extrapolated to no smearing, with no zero-point, thermal or entropy terms and no spin–orbit coupling. They hold for this slab and coverage, and the slab's size wasn't varied for this case.", "These are differences between minima. No barrier was calculated, nor any decomposition of the ligands, and each gas is the one written molecule, though some would condense or form larger ones."], "values": [{"quantity": "energy to take up the last ligand from its acid", "definition": "[the surface with 1 NMe₂ on its Ba atom and 1 F fewer] + HNMe₂ → [the surface with 2 NMe₂ on its Ba atom and 2 F fewer] + HF", "eV": {"r²SCAN+rVV10": 2.14, "HSE06-D3(BJ)": 2.08, "rev-vdW-DF2": 2.15, "RPBE": 2.75, "ωB97M-V": 2.14}, "agreement": "The 4 methods with dispersion agree on the sign, and span 0.07 eV, or 3% of r²SCAN+rVV10's value. RPBE, without dispersion, has the same sign as r²SCAN+rVV10."}, {"quantity": "energy for the atom to leave with its ligands", "definition": "[the surface with 2 NMe₂ on its Ba atom and 2 F fewer] → [the surface without its Ba atom and 2 F] + Ba(NMe₂)₂", "eV": {"r²SCAN+rVV10": 5.04, "HSE06-D3(BJ)": 4.98, "rev-vdW-DF2": 4.46, "RPBE": 2.38, "ωB97M-V": 5.31}, "agreement": "The 4 methods with dispersion agree on the sign, and span 0.85 eV, or 17% of r²SCAN+rVV10's value. RPBE, without dispersion, has the same sign as r²SCAN+rVV10."}, {"quantity": "energy for the atom to leave as its plain halide", "definition": "[the starting surface] → [the surface without its Ba atom and 2 F] + BaF₂", "eV": {"r²SCAN+rVV10": 5.99, "HSE06-D3(BJ)": 5.87, "rev-vdW-DF2": 5.5, "RPBE": 4.29, "ωB97M-V": 6.19}, "agreement": "The 4 methods with dispersion agree on the sign, and span 0.69 eV, or 12% of r²SCAN+rVV10's value. RPBE, without dispersion, has the same sign as r²SCAN+rVV10."}, {"quantity": "energy of the whole removal from this site", "definition": "[the starting surface] + 2 HNMe₂ → [the surface without its Ba atom and 2 F] + Ba(NMe₂)₂ + 2 HF", "eV": {"r²SCAN+rVV10": 9.4, "HSE06-D3(BJ)": 9.15, "rev-vdW-DF2": 8.81, "RPBE": 7.72, "ωB97M-V": 9.66}, "agreement": "The 4 methods with dispersion agree on the sign, and span 0.85 eV, or 9% of r²SCAN+rVV10's value. RPBE, without dispersion, has the same sign as r²SCAN+rVV10."}, {"quantity": "energy of the whole removal from the bulk crystal", "definition": "[one Ba atom's share of the bulk crystal] + 2 HNMe₂ → Ba(NMe₂)₂ + 2 HF", "eV": {"r²SCAN+rVV10": 7.45, "HSE06-D3(BJ)": 7.3, "rev-vdW-DF2": 6.99, "RPBE": 6.21, "ωB97M-V": 7.62}, "agreement": "The 4 methods with dispersion agree on the sign, and span 0.63 eV, or 8% of r²SCAN+rVV10's value. RPBE, without dispersion, has the same sign as r²SCAN+rVV10."}, {"quantity": "energy to take up the last ligand from another reagent", "definition": "[the surface with 1 NMe₂ on its Ba atom and 1 F fewer] + Ga(NMe₂)₃ → [the surface with 2 NMe₂ on its Ba atom and 2 F fewer] + GaF(NMe₂)₂", "eV": {"r²SCAN+rVV10": 1.4, "HSE06-D3(BJ)": 1.39, "rev-vdW-DF2": 1.46, "RPBE": 1.84, "ωB97M-V": 1.44}, "agreement": "The 4 methods with dispersion agree on the sign, and span 0.07 eV, or 5% of r²SCAN+rVV10's value. RPBE, without dispersion, has the same sign as r²SCAN+rVV10."}, {"quantity": "energy of the whole removal from this site by that reagent", "definition": "[the starting surface] + 2 Ga(NMe₂)₃ → [the surface without its Ba atom and 2 F] + Ba(NMe₂)₂ + 2 GaF(NMe₂)₂", "eV": {"r²SCAN+rVV10": 7.93, "HSE06-D3(BJ)": 7.78, "rev-vdW-DF2": 7.42, "RPBE": 5.9, "ωB97M-V": 8.27}, "agreement": "The 4 methods with dispersion agree on the sign, and span 0.85 eV, or 11% of r²SCAN+rVV10's value. RPBE, without dispersion, has the same sign as r²SCAN+rVV10."}], "notes": ["With 1 NMe₂, a ligand is mainly bonded to a neighbouring Ba atom."], "states": {"about": "All of these are r²SCAN+rVV10's, unless a key names another method. An atom's number is its place in the cell, and a bonded neighbour is any atom within about 1.3 times the sum of the covalent radii. A slab's gap and edges are those of the whole thin slab at its k-points, surface states and underside included, so they aren't the material's own. Where a molecule has no bound empty level, its LUMO is a state of its box. The dipole is the whole cell's, and is positive where its positive end is on top. Numbers differ from state to state. Positions are those of the reacting atom, its ligands and their bonded neighbours, or of the atoms around a vacancy, with the vacuum along +z.", "each": [{"state": "the starting surface", "formula": "Ba₂₇F₅₄", "bonded_neighbours_Å": {"Ba26": "F46 2.64, F64 2.64, F66 2.64, F72 2.64, F37 2.67, F51 2.67, F59 2.68"}, "bonds_that_tie_it_to_the_surface_Å": {"Ba26": [2.64, 2.64, 2.64, 2.64, 2.67, 2.67, 2.68]}, "bader_charges_e": {"Ba26": 1.72}, "gap_eV": {"r²SCAN+rVV10": 6.94, "HSE06-D3(BJ)": 7.97}, "band_edges_from_the_vacuum_eV": {"r²SCAN+rVV10": {"highest_filled": -7.68, "lowest_empty": -0.74}, "HSE06-D3(BJ)": {"highest_filled": -8.71, "lowest_empty": -0.74}}, "dipole_e_Å": 0.0, "positions_Å": "Ba26 4.36 7.55 13.90; F37 2.18 8.80 12.99; F46 4.36 7.55 11.26; F51 6.54 8.80 12.99; F59 4.36 5.03 12.99; F64 4.36 10.06 14.69; F66 2.18 6.29 14.70; F72 6.53 6.29 14.69"}, {"state": "the surface with 1 NMe₂ on its Ba atom and 1 F fewer", "formula": "Ba₂₇C₂H₆NF₅₃", "other_starts_relaxed_by_dft_lie_higher_by_eV": [0.0, 0.0, 0.0], "bonded_neighbours_Å": {"Ba26": "F65 2.61, F59 2.63, F71 2.63, F46 2.64, F37 2.64, F51 2.67, H84 2.75, C82 3.10, N81 3.22"}, "bonds_that_tie_it_to_the_surface_Å": {"Ba26": [2.61, 2.63, 2.63, 2.64, 2.64, 2.67]}, "ligands'_bonds_to_metal_atoms_Å": ["NMe₂: N81–Ba24 3.05, N81–Ba26 3.22, N81–Ba27 2.78, C82–Ba26 3.10, C83–Ba24 3.13, H89–Ba24 2.67"], "rise_from_its_starting_place_Å": 0.0, "bader_charges_e": {"Ba26": 1.69, "N81": -1.21, "sum over the ligands": -0.8}, "gap_eV": {"r²SCAN+rVV10": 3.09, "HSE06-D3(BJ)": 3.71}, "dipole_e_Å": -0.15}, {"state": "the surface with 2 NMe₂ on its Ba atom and 2 F fewer", "formula": "Ba₂₇C₄H₁₂N₂F₅₂", "other_starts_relaxed_by_dft_lie_higher_by_eV": [0.05, 0.05, 0.05, 0.05], "bonded_neighbours_Å": {"Ba26": "H85 2.58, H92 2.75, F59 2.59, F65 2.61, F51 2.64, F46 2.65, F37 2.66, N80 2.99, N89 3.20, C90 3.13, C81 3.18"}, "bonds_that_tie_it_to_the_surface_Å": {"Ba26": [2.59, 2.61, 2.64, 2.65, 2.66]}, "ligands'_bonds_to_metal_atoms_Å": ["NMe₂: N80–Ba19 3.08, N80–Ba20 2.80, N80–Ba26 2.99, C81–Ba20 3.21, C81–Ba26 3.18, C82–Ba19 3.22, C82–Ba20 3.23, H85–Ba26 2.58, H88–Ba19 2.58", "NMe₂: N89–Ba24 2.81, N89–Ba26 3.20, N89–Ba27 3.01, C90–Ba24 3.19, C90–Ba26 3.13, C91–Ba27 3.19, H95–Ba27 2.64"], "rise_from_its_starting_place_Å": 0.02, "bader_charges_e": {"Ba26": 1.67, "N80": -1.21, "N89": -1.21, "sum over the ligands": -1.59}, "gap_eV": {"r²SCAN+rVV10": 3.15, "HSE06-D3(BJ)": 3.76}, "band_edges_from_the_vacuum_eV": {"r²SCAN+rVV10": {"highest_filled": -4.13, "lowest_empty": -0.98}, "HSE06-D3(BJ)": {"highest_filled": -4.73, "lowest_empty": -0.98}}, "dipole_e_Å": -0.23, "positions_Å": "Ba19 6.49 3.78 13.89; Ba20 8.78 7.58 13.93; Ba24 2.15 11.37 13.92; Ba26 4.38 7.46 13.92; Ba27 6.52 11.28 13.89; F37 2.29 8.82 13.01; F46 4.37 7.52 11.26; F51 6.49 8.76 13.02; F59 4.38 5.04 12.99; F65 2.18 6.26 14.64; N80 6.73 6.42 15.45; C81 6.55 7.62 16.24; C82 7.66 5.63 16.24; H83 6.13 7.43 17.24; H84 7.51 8.16 16.45; H85 5.92 8.39 15.77; H86 8.61 6.17 16.47; H87 7.26 5.37 17.24; H88 7.99 4.69 15.78; N89 4.19 10.25 15.49; C90 3.25 9.35 16.13; C91 4.85 10.95 16.58; H92 2.56 8.88 15.41; H93 3.71 8.52 16.72; H94 2.59 9.87 16.87; H95 5.45 11.81 16.24; H96 5.51 10.32 17.20; H97 4.12 11.40 17.29"}, {"state": "HNMe₂", "formula": "C₂H₇N", "bonded_neighbours_Å": {"H1": "N2 1.01"}, "bader_charges_e": {"H1": 0.34, "N2": -1.03}}, {"state": "HF", "formula": "HF", "bonded_neighbours_Å": {"H1": "F2 0.92"}, "bader_charges_e": {"H1": 0.72, "F2": -0.72}}, {"state": "the surface without its Ba atom and 2 F", "formula": "Ba₂₆F₅₂", "other_starts_relaxed_by_dft_lie_higher_by_eV": [0.3, 0.53], "bonded_neighbours_Å": {"F36": "Ba22 2.51, Ba24 2.61, Ba5 2.62", "F50": "Ba20 2.52, Ba26 2.61, Ba12 2.62", "F58": "Ba25 2.57, Ba19 2.57, Ba16 2.67", "F45": "Ba16 2.54, Ba5 2.54, Ba12 2.54", "F62": "Ba24 2.49, Ba26 2.49", "Ba22": "F36 2.51, F52 2.56, F28 2.57, F65 2.59, F43 2.64, F67 2.64", "Ba20": "F50 2.52, F52 2.55, F51 2.57, F64 2.59, F69 2.64, F67 2.64", "Ba25": "F56 2.52, F61 2.56, F58 2.57, F63 2.59, F66 2.63, F43 2.64"}, "gap_eV": {"r²SCAN+rVV10": 5.94, "HSE06-D3(BJ)": 6.9}, "dipole_e_Å": 0.22, "positions_Å": "Ba20 8.79 7.68 13.81; Ba22 13.00 7.68 13.81; Ba25 15.29 3.61 13.82; F36 15.06 8.87 12.99; F45 17.43 7.53 10.93; F50 6.73 8.87 12.99; F58 17.43 4.80 13.03; F62 17.43 10.73 15.13"}, {"state": "Ba(NMe₂)₂", "formula": "BaC₄H₁₂N₂", "other_starts_relaxed_by_dft_lie_higher_by_eV": [0.0], "bonded_neighbours_Å": {"Ba1": "N11 2.39, N2 2.39, C13 3.28, C3 3.28"}, "bader_charges_e": {"Ba1": 1.47, "N2": -1.24, "N11": -1.24}, "homo_lumo_gap_eV": {"r²SCAN+rVV10": 2.46, "HSE06-D3(BJ)": 2.74}, "positions_Å": "Ba1 9.33 10.70 7.81; N2 8.02 11.63 9.58; C3 7.65 13.01 9.42; C4 7.50 11.11 10.82; H5 8.04 13.42 8.47; H6 8.03 13.67 10.22; H7 6.55 13.17 9.39; H8 7.79 10.06 10.95; H9 7.88 11.66 11.71; H10 6.40 11.16 10.88; N11 9.97 8.41 8.07; C12 9.74 7.42 9.08; C13 10.76 7.87 7.00; H14 10.67 7.04 9.53; H15 9.20 6.53 8.70; H16 9.14 7.83 9.90; H17 11.76 7.51 7.32; H18 10.94 8.63 6.21; H19 10.28 7.01 6.49"}, {"state": "BaF₂", "formula": "BaF₂", "bonded_neighbours_Å": {"Ba1": "F3 2.21, F2 2.21"}, "bader_charges_e": {"Ba1": 1.63, "F3": -0.81}}, {"state": "Ga(NMe₂)₃", "formula": "GaC₆H₁₈N₃", "bonded_neighbours_Å": {"Ga1": "N11 1.81, N20 1.81, N2 1.81"}, "bader_charges_e": {"Ga1": 1.65, "N20": -1.27}}, {"state": "GaF(NMe₂)₂", "formula": "GaC₄H₁₂N₂F", "bonded_neighbours_Å": {"Ga1": "F2 1.76, N3 1.79, N12 1.79"}, "bader_charges_e": {"Ga1": 1.75, "F2": -0.75, "N12": -1.28}}]}, "run_times": ["r²SCAN+rVV10 relaxation in our DFT code, with the learned potential PET-MAD choosing the steps, 16 runs (78 to 97 atoms): 27 to 199 s each on 16 vCPUs (AMD EPYC, AMD EPYC 9755, Intel Xeon).", "r²SCAN+rVV10 single point in our DFT code, with a search for lower electronic states, 16 runs (78 to 97 atoms): 38 to 226 s each on 16 vCPUs (AMD EPYC, AMD EPYC 9755, Intel Xeon, Intel Xeon Platinum 8488C).", "search for low forms with the learned potential PET-MAD and D3(BJ), 7 runs (78 to 97 atoms): 840 to 1,971 s each on 16 vCPUs (AMD EPYC, Intel Xeon).", "search for low forms with the learned potential PET-MAD and D3(BJ) (81 atoms): 1,353 s on 32 vCPUs (AMD EPYC).", "rev-vdW-DF2 single point in our DFT code, with a search for lower electronic states, 5 runs (78 to 97 atoms): 28 to 111 s each on 16 vCPUs (AMD EPYC, AMD EPYC 9755).", "RPBE single point in our DFT code, with a search for lower electronic states, 5 runs (78 to 97 atoms): 19 to 73 s each on 16 vCPUs (AMD EPYC, AMD EPYC 9755).", "HSE06-D3(BJ) single point in our DFT code, with a search for lower electronic states, 2 runs (78 to 81 atoms): 11 to 14 s each on one H200.", "ωB97M-V single point in our DFT code, with a search for lower electronic states, 3 runs (78 to 81 atoms): 24 to 29 s each on one H200.", "HSE06-D3(BJ) single point in our DFT code, with a search for lower electronic states, 3 runs (78 to 97 atoms): 15 to 17 s each on one H100.", "ωB97M-V single point in our DFT code, with a search for lower electronic states, 2 runs (89 to 97 atoms): 27 to 35 s each on one H100.", "search for a molecule's low forms with the learned potential OrbMol-v2, 6 runs (2 to 28 atoms): 9 to 105 s each on 8 vCPUs (AMD EPYC, Intel Xeon).", "r²SCAN+rVV10 relaxation of a molecule in our DFT code, with the learned potential OrbMol-v2 choosing the steps, 7 runs (2 to 28 atoms): 12 to 71 s each on 16 vCPUs (AMD EPYC).", "r²SCAN+rVV10 single point of a molecule in our DFT code, with a search for lower electronic states, 3 runs (2 to 10 atoms): 32 to 39 s each on 8 vCPUs (AMD EPYC).", "rev-vdW-DF2 single point of a molecule in our DFT code, with a search for lower electronic states, 3 runs (2 to 10 atoms): 18 to 26 s each on 8 vCPUs (AMD EPYC).", "RPBE single point of a molecule in our DFT code, with a search for lower electronic states, 3 runs (2 to 10 atoms): 9 to 13 s each on 8 vCPUs (AMD EPYC).", "HSE06-D3(BJ) single point of a molecule in our DFT code, with a search for lower electronic states, 3 runs (2 to 10 atoms): 19 to 29 s each on 8 vCPUs (AMD EPYC).", "ωB97M-V single point of a molecule in our DFT code, with a search for lower electronic states, 3 runs (2 to 10 atoms): 58 to 83 s each on 8 vCPUs (AMD EPYC).", "r²SCAN+rVV10 single point of a molecule in our DFT code, with a search for lower electronic states, 4 runs (19 to 28 atoms): 36 to 172 s each on 16 vCPUs (AMD EPYC, Intel Xeon).", "rev-vdW-DF2 single point of a molecule in our DFT code, with a search for lower electronic states, 3 runs (19 to 28 atoms): 24 to 126 s each on 16 vCPUs (AMD EPYC, Intel Xeon).", "RPBE single point of a molecule in our DFT code, with a search for lower electronic states, 3 runs (19 to 28 atoms): 15 to 33 s each on 16 vCPUs (AMD EPYC).", "HSE06-D3(BJ) single point of a molecule in our DFT code, with a search for lower electronic states (19 atoms): 13 s on one H100.", "ωB97M-V single point of a molecule in our DFT code, with a search for lower electronic states (19 atoms): 25 s on one H100.", "HSE06-D3(BJ) single point of a molecule in our DFT code, with a search for lower electronic states, 2 runs (20 to 28 atoms): 13 to 15 s each on one H200.", "ωB97M-V single point of a molecule in our DFT code, with a search for lower electronic states, 2 runs (20 to 28 atoms): 17 to 29 s each on one H200.", "r²SCAN+rVV10 single point of the bulk crystal in our DFT code, with a search for lower electronic states (3 atoms): 4 s on 16 vCPUs (AMD EPYC).", "rev-vdW-DF2 single point of the bulk crystal in our DFT code, with a search for lower electronic states (3 atoms): 3 s on 16 vCPUs (AMD EPYC).", "RPBE single point of the bulk crystal in our DFT code, with a search for lower electronic states (3 atoms): 4 s on 16 vCPUs (AMD EPYC).", "HSE06-D3(BJ) single point of the bulk crystal in our DFT code, with a search for lower electronic states (3 atoms): 32 s on 16 vCPUs (AMD EPYC).", "ωB97M-V single point of the bulk crystal in our DFT code, with a search for lower electronic states (3 atoms): 19 s on one H200."]}